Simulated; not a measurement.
{"step": "CHCH(C)O* → CHCHO* + C*", "face": "Mo(111)", "about": "Part of a network of reactions for the thermal atomic layer deposition of Mo on itself. The slab was cut from the crystal at rev-vdW-DF2's lattice (a = 3.149 Å), and is 9.7 Å thick, with its lowest 50% of atoms held. In rev-vdW-DF2 its surface energy is 8% above that of the lowest face that was tried, (110). In rev-vdW-DF2's tests of this slab with Cl, CO and an adatom, a finer k-mesh than the energies' moved an energy of adsorption by up to 0.03 eV (1.5%), a wider cell (where the site was the same) by 0.010 eV (0.6%), and more held layers by 0.06 eV (3.7%), where the percentages are of those energies' mean size.", "method": "Plane-wave PAW DFT in our DFT code. rev-vdW-DF2 made the structures and vibrations, from starts that learned potentials proposed, and r²SCAN+rVV10, optB88-vdW and RPBE are single points on those structures. optB88-vdW is close kin to rev-vdW-DF2, so their agreement shows little, and RPBE has no dispersion, so it binds large fragments too weakly. A star marks what is adsorbed. Each fragment is alone in its cell on a clean face, where a film that grows is crowded and rough. Energies are electronic, with no zero-point energy unless they say so. The slab is Mo84, with its lowest 42 atoms held, in a cell of 1.20 nm² by 25 Å, with a dipole correction. Its k-mesh is 2×2 shifted for structures and 3×3 shifted for energies, which are extrapolated from a Gaussian smearing of 0.2 eV. Each energy had a search for lower electronic states. rev-vdW-DF2's also tested for a magnet, and the other methods have spin only where it found one. Wavenumbers are with the slab held still, so by the reduced mass the stretch of a bond to one of its atoms is too low, by up to about half where that atom is much the lighter. Reactants and products are each at their lowest found, and apart, from runs that aren't among those timed here. Atoms count as bonded within 1.22 times the sum of their covalent radii plus 0.1 Å, and hollows of different stacking aren't told apart.", "search": "The learned potential PET-MAD began 18 scans and 40 guesses with the bonds half made, and refined the lowest, which it also tried at 24 other places. Another learned potential climbed from 32 copies of the lowest tops. DFT tried 1 of the lowest paths, and a lower one may exist. Moves between sites and conformers are taken to be faster than the step. One calculator jumped between all these structures, which is the likely cause of any warning on its trajectory's energy.", "known_errors": ["Against 15 barriers of small molecules on Ru, Rh, Ir and NiAl, derived from measurements (three are those of functionals that match molecular beams, one of them RPBE), the mean absolute error was 0.41 eV (46% of the mean size) in rev-vdW-DF2, 0.50 (55%) in r²SCAN+rVV10, 0.35 (39%) in optB88-vdW and 0.16 (18%) in RPBE. On average rev-vdW-DF2 put the 7 from the gas 0.56 eV (77%) too low, the 5 splittings on the surface 0.29 eV (31%) too low and the 3 recombinations 0.28 eV (22%) too high. In rev-vdW-DF2, 29 differences between them of over 0.2 eV (0.87 on average) were 58% off, and 86% had the right sign. So rev-vdW-DF2 missed our pass mark (0.2 eV and 25%, with differences under 50% off and 85% right in sign). RPBE met it. Trends between faces are barely tested. No measured case had a halogen, a precursor or a large ligand, or was on Mo or a silicide.", "A random 162 steps were searched again on PET-MAD alone, about three times as hard and from another seed. In rev-vdW-DF2 its top was over 0.1 eV lower (about 14% of a typical barrier) in 24, and that much higher in 11. Only 10 of the lower ones were converged saddles that lead to the products, and those were at most 0.5 eV lower.", "As a test of the program alone, VASP made r²SCAN+rVV10 single points on the same structures for 1099 steps of smaller fragments without spin. Its barriers differed from our DFT code's by a mean 0.004 eV (0.6% of their mean size), and by at most 0.03."], "outcome": "The top is a saddle that was converged on DFT's forces, with a negative curvature along its mode. DFT relaxations from its two sides gave the structures before and after it. Those could stop at 0.05 eV/Å, so either may be a shelf and no true minimum.", "top_above_the_reactants_eV": {"rev-vdW-DF2": 0.96, "r²SCAN+rVV10": 0.95, "optB88-vdW": 0.92, "RPBE": 0.9, "range": "0.06 eV, 6% of their mean size (0.04 eV without RPBE)"}, "reaction_energy_eV": {"rev-vdW-DF2": 0.22, "r²SCAN+rVV10": 0.23, "optB88-vdW": 0.1, "RPBE": -0.07, "range": "0.30 eV, 194% of their mean size (0.13 eV without RPBE)", "signs": "differ, but only by RPBE's"}, "rates": {"about": "By transition-state theory, at kT/h over the highest in free energy of the top and the two sides, with no tunnelling, diffusion or count of equivalent paths. Where two fragments meet, a constant is per site, and is to be multiplied by both coverages. The adsorbate's atoms vibrate harmonically on a rigid slab, with imaginary modes and those under 50 cm⁻¹ raised to that, which understates the entropy of what is loosely bound.", "°C": [200, 300, 400], "forward": {"rev-vdW-DF2_zero_point_change_to_the_top_eV": -0.04, "rev-vdW-DF2_prefactor_over_the_top_at_300_°C_per_s": "1.4e+13", "log10_rate_constant_per_s": {"rev-vdW-DF2": [3.2, 5.0, 6.3], "r²SCAN+rVV10": [3.4, 5.1, 6.4], "optB88-vdW": [3.7, 5.4, 6.6], "RPBE": [3.9, 5.6, 6.7], "range": [0.7, 0.6, 0.4], "range_without_RPBE": [0.5, 0.4, 0.3]}}, "backward": {"rev-vdW-DF2_zero_point_change_to_the_top_eV": -0.02, "rev-vdW-DF2_prefactor_over_the_top_at_300_°C_per_s": "1.4e+12", "log10_rate_constant_per_s": {"rev-vdW-DF2": [4.3, 5.7, 6.7], "r²SCAN+rVV10": [4.7, 6.0, 6.9], "optB88-vdW": [3.6, 5.1, 6.2], "RPBE": [2.0, 3.8, 5.0], "range": [2.7, 2.2, 1.9], "range_without_RPBE": [1.1, 0.9, 0.7]}}}, "in_rev-vdW-DF2": {"apart": {"CHCH(C)O*": "C to 4 Mo; C to 1 Mo; C to 3 Mo; O to 2 Mo", "CHCHO*": "C to 3 Mo; O to 1 Mo", "C*": "C to 4 Mo"}, "along_the_path": {"before": {"eV_against_the_top_on_the_structures_mesh": -0.96, "parting_C1–C2_Å": 1.5, "bonded": "C to 4 Mo; C to 1 Mo; C to 3 Mo; O to 2 Mo"}, "top": {"eV_against_the_top_on_the_structures_mesh": 0.0, "parting_C1–C2_Å": 2.22, "bonded": "C to 4 Mo; C to 1 Mo; C to 3 Mo; O to 2 Mo"}, "after": {"eV_against_the_top_on_the_structures_mesh": -0.2, "parting_C1–C2_Å": 2.94, "bonded": "C to 4 Mo; C to 1 Mo; C to 2 Mo; O to 2 Mo"}}, "at_the_top": {"bonds_to_the_slab_Å": {"C1–Mo(s)": [2.05, 2.06, 2.07, 2.21], "C2–Mo(s)": [2.63], "C4–Mo(s)": [2.21, 2.41, 2.44], "O6–Mo(s)": [2.12, 2.33]}, "own_bonds_Å": {"C2–H3": 1.1, "C2–C4": 1.44, "C4–H5": 1.1, "C2–O6": 1.35}, "bader_charge_e": -2.24, "bader_charges_e": {"C1": -1.15, "C2": 0.58, "H3": 0.05, "C4": -0.6, "H5": 0.02, "O6": -1.14}, "work_function_eV": {"clean": 4.27, "with_it": 4.06}, "d_band_centre_of_the_bonded_atoms_when_clean_eV": -0.17, "largest_move_of_a_slab_atom_Å": 0.4, "wavenumbers_cm-1": "252i 160 261 306 343 349 419 549 578 615 694 845 946 1134 1165 1317 2942 2977", "structure_Å": "C1 0.00 0.00 0.34; C2 -0.31 1.66 1.78; H3 -0.28 1.12 2.74; C4 0.79 2.47 1.33; H5 1.46 2.75 2.16; O6 -1.56 1.92 1.34; Mo(s) -0.28 1.07 -1.57; Mo(s) 0.69 -1.57 -0.77; Mo(s) -1.86 -0.86 0.06; Mo(s) 1.94 0.69 0.20; Mo(s) -1.01 3.52 0.06; Mo(s) 1.42 3.09 -0.69; Mo(s) -2.79 1.61 -0.62"}}, "run_times": ["a search for a fragment's poses with the learned potential PET-MAD (90 atoms): 623 s on 16 vCPUs (Intel Xeon).", "a search for a step's saddles with the learned potential PET-MAD (90 atoms): 551 s on 16 vCPUs (AMD EPYC).", "rev-vdW-DF2 search for a saddle and its ends in our DFT code, with the learned potential PET-MAD choosing the steps (90 atoms): 696 s on 16 vCPUs (Intel Xeon).", "rev-vdW-DF2 relaxation of a slab in our DFT code (84 atoms): 71 s on 16 vCPUs (Intel Xeon).", "rev-vdW-DF2 single point on a slab in our DFT code, with a search for lower electronic states, 3 runs (84 to 90 atoms): 55 to 997 s each on 16 vCPUs (AMD EPYC, Intel Xeon).", "r²SCAN+rVV10 single point on a slab in our DFT code, with a search for lower electronic states, 2 runs (84 to 90 atoms): 183 to 320 s each on 16 vCPUs (AMD EPYC).", "optB88-vdW single point on a slab in our DFT code, with a search for lower electronic states, 2 runs (84 to 90 atoms): 81 to 83 s each on 16 vCPUs (AMD EPYC, Intel Xeon).", "RPBE single point on a slab in our DFT code, with a search for lower electronic states, 2 runs (84 to 90 atoms): 70 to 168 s each on 16 vCPUs (AMD EPYC, Intel Xeon).", "searches for saddles and their ends with a learned potential, and not DFT (90 atoms): 31 s on one shared H100.", "rev-vdW-DF2 force constants of an adsorbate by finite differences in our DFT code (90 atoms): 719 s on 16 vCPUs (AMD EPYC)."]}